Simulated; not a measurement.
{"material": "Ta(110) on MgF₂(100) (rutile structure)", "family": "metal films on oxides and halides", "design": {"metal": "Ta(110)", "substrate": "MgF2(100)"}, "interface": "Ta(110) on MgF₂(100) (rutile structure)", "metal_structure": "bcc", "model": "A clean film on a clean face, at 0 K. It is strained to a common cell with at least six of its atoms to a layer, and never to a smaller one or a multiple of that, even where the two lattices match, so it usually meets the face at many different sites. The work of adhesion is the work to part them, or twice the metal's surface energy if that is less. The contact angle follows from it by the Young–Dupré equation.", "method": "r²SCAN+rVV10 with PAW at 450 eV, in the DFT code. The learned potential PET-MAD searched for the face's reconstruction and the film's placing, and DFT relaxed the lowest that it found, with the ceramic's lower half held and the film's outer layers rigid. There is no dipole correction. Each material's crystal and surface energy, and an insulator's band edges, were calculated once beforehand, and aren't among this design's timed runs.", "check_against_measurements": {"summary": "The work of adhesion was compared with published wetting, mostly read at second hand (Harding 1970, Ogino 1973, Li 1992, Gladkikh 2015, and others). Nearly all is of liquid drops, whose works were divided by 0.78, the median ratio of the liquids' measured tensions to the calculated surface energies. On 46 pairs, changes were 0.73 J/m² off, against 0.84 for predicting none, but changes of substrate alone were no better than predicting none, and Fe, Co and Ni on silica came out about 1 J/m² too low. So the least change is supported only for a change of metal. A single contact angle, fitted to all pairs, does better, at 0.60. Pairs that reacted in the laboratory were left out, though some are allowed here, such as Ti on MgO. The angle was not scored, and the height and the barrier are unchecked. Three pairs that were found later, on Y₂O₃ and BaTiO₃, were missed by 0.4 to 0.6 J/m², and leave those figures nearly as they are. Only 16 of the listed crystals were compared, so the rest are unchecked, as are films of Sb, Bi and compounds.", "properties": {"work of adhesion": {"bar": "missed, with an error in a change of 0.73 J/m² where at most 0.45 was allowed, and 73% of signs right where 80% were needed", "least_change_taken_as_resolved": "0.8 J/m²"}}, "failed": {"a work of adhesion's change between two substrates": "an error in a change of 0.68 J/m², against a bar of 0.45 and 0.60 for predicting no change"}}, "work_of_adhesion_J_per_m2": 0.72, "work_to_part_J_per_m2": 0.72, "work_to_part_before_sides_relax_J_per_m2": 1.32, "work_to_part_by_PET_MAD_J_per_m2": 0.44, "given_back_as_sides_relax_J_per_m2": {"film": 0.19, "ceramic": 0.41}, "contact_angle_degrees": 139, "metal_surface_energy_J_per_m2": 2.86, "ceramic_surface_energy_mean_of_both_faces_J_per_m2": 1.01, "first_layer_above_highest_ceramic_atom_angstrom": 2.05, "first_layer_to_nearest_ceramic_atom": {"Ta–F": {"least_angstrom": 2.19, "mean_angstrom": 2.68, "film_atoms": 7, "film_atoms_near_the_least": 4, "near_means_within_angstrom": 0.35}, "Ta–Mg": {"least_angstrom": 3.11, "mean_angstrom": 3.37, "film_atoms": 7, "film_atoms_near_the_least": 4, "near_means_within_angstrom": 0.35}}, "in_the_top_angstrom_of_a_cell_of_the_bare_face": "1 F and 1 Mg", "area_angstrom2": 56.0, "film_principal_strains": [0.0344, 0.0063], "angle_as_laid_between_film_shortest_in_plane_bond_and_face_shortest_repeat_degrees": 26.8, "k_mesh": [5, 3, 1], "electron_barrier_with_HSE06_edges_eV": 2.62, "ceramic_HSE06_gap_on_its_mesh_eV": 9.54, "barrier_range_over_the_middle_atoms_eV": 0.18, "barrier_definition": "The bulk's HSE06 conduction edge, lined up on the electrostatic potential at the slab's middle atoms, less the slab's r²SCAN+rVV10 Fermi level. The range is the span of those atoms' line-ups. That span is between single sites of a thin, relaxed slab, and isn't the mean's error. In 173 test designs the innermost atoms alone moved the mean by at most about 0.25 eV.", "bulk_HSE06_and_r2SCAN_edges_seconds_on_16_CPUs": 7, "structure_relaxed_by_PET_MAD": {"cell_angstrom": [[-4.604, 3.038, 0.0], [-4.604, -9.115, 0.0], [0.0, 0.0, 28.845]], "elements": ["F", "F", "F", "F", "Mg", "Mg", "Mg", "Mg", "F", "F", "F", "F", "F", "F", "F", "F", "Mg", "Mg", "Mg", "Mg", "F", "F", "F", "F", "F", "F", "F", "F", "Mg", "Mg", "Mg", "Mg", "F", "F", "F", "F", "F", "F", "F", "F", "Mg", "Mg", "Mg", "Mg", "F", "F", "F", "F", "Ta", "Ta", "Ta", "Ta", "Ta", "Ta", "Ta", "Ta", "Ta", "Ta", "Ta", "Ta", "Ta", "Ta", "Ta", "Ta", "Ta", "Ta", "Ta", "Ta", "Ta", "Ta", "Ta", "Ta", "Ta", "Ta", "Ta", "Ta"], "positions_angstrom": [[-7.582, -6.079, 5.5], [-7.582, -3.041, 5.5], [-2.977, -0.003, 5.5], [-2.977, -3.041, 5.5], [-6.971, -4.56, 6.459], [-2.367, -4.56, 6.459], [-2.367, 1.516, 6.459], [-2.367, -1.522, 6.459], [-5.902, -6.078, 7.314], [-5.902, -3.04, 7.314], [-1.298, -0.002, 7.314], [-5.902, -0.002, 7.314], [-8.266, -4.559, 7.907], [-3.661, -4.559, 7.907], [-3.661, 1.518, 7.907], [-3.661, -1.52, 7.907], [-4.603, -6.077, 8.783], [-4.603, -3.039, 8.783], [-9.207, -6.077, 8.783], [-4.603, -0.001, 8.783], [-5.513, -4.557, 9.692], [-5.513, -1.519, 9.692], [-5.513, -7.596, 9.692], [-0.908, -1.519, 9.692], [-7.843, -6.07, 10.275], [-3.249, -6.085, 10.252], [-3.232, -0.004, 10.236], [-3.247, -3.042, 10.245], [-6.885, -4.543, 11.114], [-6.913, -1.522, 11.101], [-2.265, 1.509, 11.081], [-2.288, -1.526, 11.062], [-5.988, -6.085, 12.066], [-5.923, -3.017, 11.952], [-1.302, -0.038, 11.945], [-5.944, 0.018, 11.96], [-8.226, -4.506, 12.674], [-3.677, -4.572, 12.604], [-3.573, 1.463, 12.569], [-3.602, -1.525, 12.613], [-4.681, -6.045, 13.547], [-4.602, -2.998, 13.429], [0.072, -0.038, 13.335], [-4.602, -0.052, 13.401], [-5.702, -4.399, 14.22], [-5.896, -1.454, 14.113], [-5.677, -7.851, 14.238], [-5.366, 1.478, 14.314], [-6.59, -1.311, 16.178], [-8.487, -3.415, 16.635], [-10.645, -5.495, 16.297], [-12.571, -7.818, 16.527], [-9.843, -0.966, 16.315], [-7.292, -6.079, 16.593], [-9.282, -8.136, 16.419], [-4.984, -1.486, 18.618], [-6.884, -3.675, 18.69], [-8.949, -5.84, 18.658], [-10.896, -8.009, 18.651], [-8.22, -1.058, 18.635], [-10.225, -3.229, 18.69], [-12.207, -5.402, 18.66], [-6.605, -1.277, 21.015], [-8.578, -3.447, 21.015], [-10.551, -5.617, 21.015], [-12.524, -7.788, 21.015], [-9.893, -0.843, 21.015], [-7.262, -6.051, 21.015], [-9.236, -8.222, 21.015], [-4.96, -1.494, 23.345], [-6.934, -3.664, 23.345], [-8.907, -5.834, 23.345], [-10.88, -8.005, 23.345], [-8.249, -1.06, 23.345], [-10.222, -3.23, 23.345], [-12.196, -5.4, 23.345]]}, "structure_relaxed_by_DFT": {"cell_angstrom": [[-4.604, 3.038, 0.0], [-4.604, -9.115, 0.0], [0.0, 0.0, 28.845]], "elements": ["F", "F", "F", "F", "Mg", "Mg", "Mg", "Mg", "F", "F", "F", "F", "F", "F", "F", "F", "Mg", "Mg", "Mg", "Mg", "F", "F", "F", "F", "F", "F", "F", "F", "Mg", "Mg", "Mg", "Mg", "F", "F", "F", "F", "F", "F", "F", "F", "Mg", "Mg", "Mg", "Mg", "F", "F", "F", "F", "Ta", "Ta", "Ta", "Ta", "Ta", "Ta", "Ta", "Ta", "Ta", "Ta", "Ta", "Ta", "Ta", "Ta", "Ta", "Ta", "Ta", "Ta", "Ta", "Ta", "Ta", "Ta", "Ta", "Ta", "Ta", "Ta", "Ta", "Ta"], "positions_angstrom": [[-7.582, -6.079, 5.5], [-7.582, -3.041, 5.5], [-2.977, -0.003, 5.5], [-2.977, -3.041, 5.5], [-6.971, -4.56, 6.459], [-2.367, -4.56, 6.459], [-2.367, 1.516, 6.459], [-2.367, -1.522, 6.459], [-5.902, -6.078, 7.314], [-5.902, -3.04, 7.314], [-1.298, -0.002, 7.314], [-5.902, -0.002, 7.314], [-8.266, -4.559, 7.907], [-3.661, -4.559, 7.907], [-3.661, 1.518, 7.907], [-3.661, -1.52, 7.907], [-4.603, -6.077, 8.783], [-4.603, -3.039, 8.783], [-9.207, -6.077, 8.783], [-4.603, -0.001, 8.783], [-5.513, -4.557, 9.692], [-5.513, -1.519, 9.692], [-5.513, -7.596, 9.692], [-0.908, -1.519, 9.692], [-7.828, -6.08, 10.233], [-3.233, -6.083, 10.213], [-3.219, -0.002, 10.211], [-3.232, -3.039, 10.213], [-6.9, -4.552, 11.12], [-6.922, -1.52, 11.114], [-2.267, 1.504, 11.11], [-2.292, -1.523, 11.084], [-5.988, -6.082, 12.026], [-5.939, -3.025, 11.925], [-1.311, -0.042, 11.948], [-5.948, 0.016, 11.94], [-8.26, -4.522, 12.599], [-3.698, -4.566, 12.558], [-3.619, 1.47, 12.545], [-3.641, -1.526, 12.564], [-4.681, -6.057, 13.515], [-4.63, -3.004, 13.396], [0.07, -0.035, 13.375], [-4.617, -0.044, 13.387], [-5.706, -4.43, 14.195], [-5.881, -1.46, 14.083], [-5.699, -7.8, 14.194], [-5.442, 1.476, 14.316], [-6.605, -1.325, 16.144], [-8.469, -3.418, 16.587], [-10.676, -5.476, 16.259], [-12.577, -7.821, 16.458], [-9.752, -0.953, 16.3], [-7.276, -6.041, 16.475], [-9.168, -8.101, 16.37], [-4.967, -1.48, 18.573], [-6.857, -3.668, 18.636], [-8.937, -5.83, 18.601], [-10.876, -7.996, 18.58], [-8.191, -1.051, 18.596], [-10.219, -3.229, 18.635], [-12.196, -5.406, 18.63], [-6.594, -1.276, 20.881], [-8.567, -3.446, 20.881], [-10.54, -5.616, 20.881], [-12.514, -7.786, 20.881], [-9.882, -0.842, 20.881], [-7.251, -6.05, 20.881], [-9.225, -8.22, 20.881], [-4.949, -1.493, 23.211], [-6.923, -3.663, 23.211], [-8.896, -5.833, 23.211], [-10.869, -8.003, 23.211], [-8.238, -1.059, 23.211], [-10.211, -3.229, 23.211], [-12.185, -5.399, 23.211]]}, "run_times": ["search of a film's placings with PET-MAD (76 atoms): 76 s on 16 vCPUs (AMD EPYC).", "r²SCAN+rVV10 relaxation of a slab, 5 runs (28 to 76 atoms): 37 to 255 s each on 16 vCPUs (AMD EPYC).", "r²SCAN+rVV10 levels of a slab (76 atoms): 64 s on 16 vCPUs (Intel Xeon)."]}